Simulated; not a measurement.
{"formula": "Y4Bi2N", "space_group": "I4/mmm", "property": "Bader charges", "method": {"name": "r²SCAN+rVV10, with Bader's analysis of the density", "program": "our DFT code", "known_error": "In our tests on over 100 crystals, our DFT code's and VASP's mean charges of an element differed by 0.01 e in the median, and by about 0.3 e at most, in perchlorates, where our DFT code's match a calculation with all the electrons."}, "notes": ["A Bader charge is not an oxidation state: in a salt it's usually smaller, and in an alloy it also counts how the atoms share the space.", "Our own script averages the atoms' charges, and gives any maximum of the density on a bond between two like atoms of a non-metal or metalloid to those atoms.", "Electrons between the atoms, as in an electride, count as an atom's unless the density has a maximum there.", "The values leave out spin–orbit coupling."], "caution": "The crystal's structure or ground state is in some doubt; see the notes after the results.", "values": {"mean_charges_e": {"Y": 1.51, "Bi": -2.01, "N": -2.03}, "mean_basin_volumes_Å3": {"Y": 17.5, "Bi": 45.4, "N": 15.5}}, "structure": {"cell": {"a": 4.664, "c": 16.217}, "sites": [["Y", "4c", 0, 0.5, 0], ["Y", "4e", 0, 0, 0.1603], ["Bi", "4e", 0, 0, 0.3554], ["N", "2a", 0, 0, 0]], "relaxed_in": "r²SCAN+rVV10", "starting_structure": "a calculated one from the Alexandria database"}, "ground_state": {"method": "r²SCAN+rVV10", "program": "our DFT code", "energy_above_hull_meV_per_atom": 103, "magnetic_order": "ferromagnetic", "kind_of_order_is_decided_in_this_method": false}, "notes_on_the_results": {"notes": ["The remaining notes are on the crystal's structure and ground state.", "The magnetic order is undecided, since the lowest states are too close to rank with confidence. DFT often gives a metal weak moments that the real one lacks, so this one's may not be real."]}, "run_times": {"this_property": ["Our DFT code, r²SCAN+rVV10 single point with Bader charges (7 atoms, 512 k-points, spin-polarised): 26 s on 16 vCPUs (AMD EPYC)."]}}